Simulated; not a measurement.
{"formula": "MgCdS2", "space_group": "R3m", "property": "second-order optical susceptibility", "method": {"name": "r²SCAN perturbation theory to third order, for the electrons at low frequency with the ions held", "program": "The DFT code, with our own scripts for the figures over directions", "known_error": "In our tests on 17 crystals with gaps over 1.5 eV in r²SCAN, a main entry was typically 15% from the one measured with infrared light and at worst 3 times it, in NaNO₂, and small entries were far rougher."}, "notes": ["The response has local fields but no excitons, and keeps r²SCAN's own gap, which is about 2.4 eV on its k-mesh, though a mesh can miss the band edges.", "d is half of χ⁽²⁾, in Voigt's notation with x along a and z along c. Symmetry, and Kleinman's at low frequency, gives the entries that aren't listed, and all change sign in the inverted crystal.", "A powder's d is Kurtz and Perry's root mean square over orientations, which ignores phase matching. The largest d is a size, without its sign.", "Miller's ratio is the powder's d over the cube of the mean linear susceptibility.", "The remaining notes are on the crystal's structure and ground state.", "The gap in r²SCAN is typically 20 to 30% too narrow, by our tests."], "structure": {"cell": {"a": 4.082, "c": 19.971}, "sites": [["Mg", "3a", 0, 0, 0], ["Cd", "3a", 0, 0, 0.4981], ["S", "3a", 0, 0, 0.3707], ["S", "3a", 0, 0, 0.8775]], "relaxed_in": "r²SCAN", "starting_structure": "a calculated one from the Alexandria database"}, "values": {"powder_d_pm_per_V": 5.4, "largest_d_with_pump_and_harmonic_polarised_alike_pm_per_V": 7.46, "light_polarised_for_that_d": "at θ = 72° from z and φ = −30° from x", "d_pm_per_V": {"d33": -7.01, "d22": 5.81, "d31": 3.18}, "refractive_indices_for_light_polarised": {"across c": 2.132, "along c": 2.121}, "miller_ratio_pm_per_V": 0.123}, "ground_state": {"method": "r²SCAN", "program": "dft", "energy_above_hull_meV_per_atom": 20, "magnetic_order": "none"}, "run_times": {"this_property": ["r²SCAN DFPT Raman tensors and χ⁽²⁾ with their ground state (4 atoms, 6×6×6 k-mesh, 10×10×10 k-mesh for the density and further k-points of its own for the field's response): 55 s on 16 vCPUs (Intel Xeon)."]}}